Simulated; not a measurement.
{"property": "formation energy and charge levels of a defect in a 2D semiconductor or insulator", "host": "monolayer MoSe₂ (2H)", "formula": "MoSe2", "defect": "an adatom of W", "symbol": "W_ad", "series": ["Adatoms on monolayer MoSe₂, with what is put in changing", "Monolayers with W as an adatom, with the host changing"], "method": "Plane-wave PAW DFT in our DFT code, on a free-standing monolayer that repeats only in its plane, with no symmetry and no vibrations. r²SCAN+rVV10 made 117 rough relaxations in a cell of 48 sites at one k-point, from different sites, remade bonds, random moves and net spins, and from the lowest neutral shapes among 120 relaxations in the learned potential PET-MAD and in another. r²SCAN+rVV10 relaxed the lowest few at each charge in the main cell of 108 sites at Γ, and HSE06, which has no dispersion here, relaxed the lowest few of those, and each charge's shape at the next. r²SCAN+rVV10 also tried HSE06's lowest. rev-vdW-DF2 relaxed only r²SCAN+rVV10's lowest, or failing that HSE06's. Each of these three functionals has its own lattice, which is held. Forces were brought under 0.025 eV/Å. The charges from −2 to +2 were tried. The screened hybrid is a single point on HSE06's structure. It is r²SCAN with a share of exact exchange that follows the sheet's calculated screening, from 6% at short range to 100% at long range. Spin–orbit coupling is only in the values that name it, which are single points with any moment along the normal. Each listed charge's lowest state in the main cell was tested by our DFT code's search for lower electronic states. A charged cell is corrected to a lone defect by our own form of the dielectric-slab correction (after Komsa and others, Phys. Rev. X 4, 031044), with r²SCAN+rVV10's static polarisabilities and the far atoms' potentials.", "lab_check_and_known_error": "This kind missed its lab check for levels, sites and ionisation energies, and passed it for the type of doping. The levels were measured by tunnelling in Mo and W dichalcogenides on substrates, while these sheets are free, and are themselves uncertain by 0.1 to 0.35 eV. With spin–orbit shifts added, HSE06's one-electron levels missed 21 measured depths by 0.30 eV on average (14% of the gap, against a mark of 10%), mostly by being shallower, and ordered 87% of clearly different pairs rightly. Its charge transition levels missed 12 by 0.29 eV (15%), the screened hybrid's by 0.27 (14%), and both ordered only 55% rightly. HSE06 had the measured type of doping in 24 of 26 cases, and the site, shape or spin in 10 of 14, some of them measured on thicker crystals, and two hosts' ionisation energies missed by 3% on average. Before doubtful measurements were set aside those were 25 of 29, 10 of 15 and, for three hosts, 6%. No formation energy was checked against a measurement. In r²SCAN+rVV10, and mostly in Mo and W dichalcogenides, a cell about twice as large moved formation energies and levels by 0.02 eV on average (under 1% of the mean energy or gap), though a shallow carrier's can move by 0.2. In that functional VASP repeated 49 formation energies to 0.02 eV on average (0.7% of their mean size), and 99 levels to under 0.01 eV (0.3% of the gap). In 59 cases from across this kind, a search with three times the starts found an HSE06 state that was over 0.1 eV lower (4% of a typical gap) at 10 of 195 charges, by up to 0.85 eV, though at none in a Mo or W dichalcogenide.", "definitions": "A defect counts as named while its guests stay near their sites and no other atom leaves its own by most of a bond. Other defects of the same atoms, such as swaps, weren't searched in full. Charge transition levels are thermodynamic, between the lowest shapes and spins found at each charge, and include the weakly screened energy of charging a sheet in vacuum. Of the band gaps, only the screened hybrid's and G₀W₀'s have that energy too, so a level just beyond another method's edge (a negative depth) can be inside a free sheet's gap. The screened hybrid's depths can be a few tenths of an eV too large, as its gap is mostly wider than G₀W₀'s and lacks spin–orbit coupling. A substrate or a dielectric would narrow the gap, and make donors and acceptors shallower. A carrier spreads over the cell if its mean weight on the outer half of the atoms is over 60% of that on all. A charge that is only such a carrier isn't counted, and a method that doesn't hold a charge has no value for its levels. A defect that is positive at mid-gap acts as a donor, and one that is negative as an acceptor, while a neutral one may still be a deep trap. There two charges are given where a level lies within 0.1 eV, and a neutral defect's spread carrier counts as given up. The screening length is 2π times the in-plane polarisability. One-electron levels are Kohn–Sham eigenvalues above that method's valence band, aligned by the far atoms with no charge correction. They're among the ten bands on either side of the last filled one, less those that spread over the cell. Without spin or spin–orbit coupling each holds two electrons. HSE06's solid reservoirs have r²SCAN+rVV10's cells, which are scaled to its own minimum unless they hold layers, chains or molecules. In a limit that is rich in one of the host's elements, the monolayer sets the other's, and no further compound is considered. A method in which the monolayer is unstable against its elements has no such limits. Heights count from the bent sheet, and nearest atoms are in Å from the defect's middle, with z along the normal. Moments are Hirshfeld's. A small v is a vacancy.", "notes": ["In HSE06 and r²SCAN+rVV10 neutral W_ad is metastable, since the same atoms are lower as another defect, which is described at the end. No barrier between them was calculated, and no other neutral value is of that form.", "W_ad(0) has another spin within 0.05 eV in HSE06, so its spin is undecided.", "W_ad(0) has opposed moments in HSE06, which favours them, so it may be a broken-symmetry stand-in for the true spin state. Its largest moment is 0.4 μB there, and 0.0 in r²SCAN+rVV10.", "In HSE06 the level to the charge -2 lies well inside the conduction band, and isn't listed."], "host_values": {"lattice_constants_Å": {"HSE06": [3.281], "r²SCAN+rVV10": [3.304], "rev-vdW-DF2": [3.304]}, "bonds_in_HSE06_Å": {"Mo–Se": [2.51]}, "band_gap_eV": {"HSE06": 1.98, "screened hybrid": 2.44, "r²SCAN+rVV10": 1.57, "rev-vdW-DF2": 1.49, "r²SCAN+rVV10 with spin–orbit coupling": 1.46, "G₀W₀ from r²SCAN, on HSE06's structure": 2.18}, "valence_band_from_the_vacuum_eV": {"HSE06": -5.72, "screened hybrid": -5.99, "r²SCAN+rVV10": -5.58, "rev-vdW-DF2": -5.53, "r²SCAN+rVV10 with spin–orbit coupling": -5.48}, "static_screening_length_in_r²SCAN+rVV10_Å": 49.5, "carriers_trapped_by_the_perfect_sheet": {"about": "In the same cells and methods, the sheet with no defect was searched for a pair of holes or of electrons that traps itself, from joined atoms and broken bonds, and in HSE06 for a single carrier, from a few distortions. A positive depth means that they are lower trapped than in the band, and a negative one that the state is metastable. No barrier to trapping was calculated, and none of this was checked against a measurement.", "states": [{"carriers": "an electron", "structure_in_HSE06": "No bond is made or broken. The largest moment is 0.53 μB, on Mo.", "transition": "(0/-1)", "below_the_conduction_band_eV": {"HSE06": -0.29, "screened hybrid": -0.07}}]}, "formation_energy_eV_per_formula_unit": {"HSE06": -2.31, "r²SCAN+rVV10": -2.05, "rev-vdW-DF2": -1.85}}, "formation_energy_when_neutral_eV": {"caution": "Some of these results are doubtful; see the notes after them.", "from bcc W": {"HSE06": 6.01, "r²SCAN+rVV10": 5.9, "rev-vdW-DF2": 5.62}, "notes_on_the_results": {"caution": ["At the charge 0 the same atoms were 2.1 eV lower as another defect, in HSE06, which isn't counted."]}}, "energy_released_as_the_free_neutral_atom_joins_the_sheet_eV": {"HSE06": 1.66, "r²SCAN+rVV10": 2.45, "rev-vdW-DF2": 3.11}, "charge_with_the_Fermi_level_at_mid_gap": {"HSE06": "0", "screened hybrid": "0", "r²SCAN+rVV10": "0", "rev-vdW-DF2": "0"}, "charges_stable_within_the_gap": {"HSE06": [1, 0, -1], "screened hybrid": [1, 0, -1]}, "charge_transition_levels": [{"transition": "(+2/+1)", "caution": "Some of these results are doubtful; see the notes after them.", "from_the_vacuum_eV": {"HSE06": -6.02, "screened hybrid": -5.99, "r²SCAN+rVV10": -6.03, "rev-vdW-DF2": -5.97, "r²SCAN+rVV10 with spin–orbit coupling": -6.01}, "above_the_valence_band_eV": {"HSE06": -0.3, "screened hybrid": -0.01, "r²SCAN+rVV10": -0.45, "rev-vdW-DF2": -0.44, "r²SCAN+rVV10 with spin–orbit coupling": -0.53}, "below_the_conduction_band_eV": {"HSE06": 2.27, "screened hybrid": 2.44, "r²SCAN+rVV10": 2.02, "rev-vdW-DF2": 1.93, "r²SCAN+rVV10 with spin–orbit coupling": 2.0}, "notes_on_the_results": {"caution": ["At the charge +2 the same atoms were 1.3 eV lower as another defect, in HSE06, which isn't counted. At the charge +1 the same atoms were 1.6 eV lower as another defect, in HSE06, which isn't counted."]}}, {"transition": "(+1/0)", "caution": "Some of these results are doubtful; see the notes after them.", "from_the_vacuum_eV": {"HSE06": -5.13, "screened hybrid": -5.11, "r²SCAN+rVV10": -5.16, "rev-vdW-DF2": -5.21, "r²SCAN+rVV10 with spin–orbit coupling": -5.16}, "above_the_valence_band_eV": {"HSE06": 0.59, "screened hybrid": 0.88, "r²SCAN+rVV10": 0.42, "rev-vdW-DF2": 0.32, "r²SCAN+rVV10 with spin–orbit coupling": 0.32}, "below_the_conduction_band_eV": {"HSE06": 1.39, "screened hybrid": 1.56, "r²SCAN+rVV10": 1.15, "rev-vdW-DF2": 1.17, "r²SCAN+rVV10 with spin–orbit coupling": 1.14}, "notes_on_the_results": {"caution": ["At the charge +1 the same atoms were 1.6 eV lower as another defect, in HSE06, which isn't counted. At the charge 0 the same atoms were 2.1 eV lower as another defect, in HSE06, which isn't counted."]}}, {"transition": "(0/-1)", "caution": "Some of these results are doubtful; see the notes after them.", "from_the_vacuum_eV": {"HSE06": -4.22, "screened hybrid": -4.2, "r²SCAN+rVV10": -4.25, "rev-vdW-DF2": -4.25, "r²SCAN+rVV10 with spin–orbit coupling": -4.24}, "above_the_valence_band_eV": {"HSE06": 1.5, "screened hybrid": 1.78, "r²SCAN+rVV10": 1.33, "rev-vdW-DF2": 1.29, "r²SCAN+rVV10 with spin–orbit coupling": 1.24}, "below_the_conduction_band_eV": {"HSE06": 0.47, "screened hybrid": 0.65, "r²SCAN+rVV10": 0.24, "rev-vdW-DF2": 0.21, "r²SCAN+rVV10 with spin–orbit coupling": 0.22}, "notes_on_the_results": {"caution": ["At the charge 0 the same atoms were 2.1 eV lower as another defect, in HSE06, which isn't counted. At the charge -1 the same atoms were 2.4 eV lower as another defect, in r²SCAN+rVV10's rough search, which isn't counted."]}}], "agreement_of_the_methods": "HSE06, r²SCAN+rVV10 and rev-vdW-DF2 agree on the sign of the formation energy from the elements, and span 0.39 eV, or 6% of the largest. HSE06, screened hybrid, r²SCAN+rVV10 and rev-vdW-DF2 agree on its charge at mid-gap. From the vacuum, the 4 functionals' (+2/+1) levels span 0.06 eV, or 3% of HSE06's gap. From the vacuum, the 4 functionals' (+1/0) levels span 0.10 eV, or 5% of HSE06's gap. From the vacuum, the 4 functionals' (0/-1) levels span 0.05 eV, or 3% of HSE06's gap.", "states": [{"charge": 2, "method": "HSE06", "net_spin_μB": 0, "structure": "One W lies 0.09 Å beyond the sheet's outer plane of atoms, in a hollow, with 3 Mo at 2.33 and 2.95 (×2) Å and 4 Se at 2.37 (×2), 2.64 and 2.66 Å. Of the host's atoms, these have drawn apart: Mo–Se from 2.51 to 3.64 Å (×2).", "Bader_charges_e": ["W +0.85"], "one_electron_levels_in_the_gap_eV": {"HSE06": ["1.01: empty, 41% on Mo, 33% on Se, 26% on W", "1.16: empty, 45% on Mo, 28% on W, 27% on Se", "1.33: empty, 54% on Mo, 28% on Se, 18% on W", "1.75: empty, 63% on Mo, 32% on Se, 5% on W", "1.88: empty, 67% on Mo, 30% on Se", "1.92 (×2): empty, 66% on Mo, 32% on Se"], "r²SCAN+rVV10 with spin–orbit coupling": ["0.52 (×2): empty", "0.67 (×2): empty", "0.88 (×2): empty", "1.24 (×2): empty", "1.34 (×2): empty", "1.40 (×4): empty"]}, "charge_correction_eV": 2.92, "nearest_atoms": ["W 0.00 0.00 1.76", "Mo 0.00 0.97 -0.37", "Se 2.32 -0.07 2.24", "Se -2.32 -0.07 2.24", "Se 0.00 2.63 1.59", "Se 0.00 -2.66 1.88", "Mo 1.75 -1.78 0.18", "Mo -1.75 -1.78 0.18", "Se 1.79 -0.04 -1.67", "Se -1.79 -0.04 -1.67", "Mo 3.35 0.96 0.06", "Mo -3.35 0.96 0.06"]}, {"charge": 1, "method": "HSE06", "net_spin_μB": 1, "structure": "One W lies 0.03 Å beyond the sheet's outer plane of atoms, in a hollow, with 3 Mo at 2.32 and 2.96 (×2) Å and 4 Se at 2.38 (×2), 2.63 and 2.66 Å. Of the host's atoms, these have drawn apart: Mo–Se from 2.51 to 3.65 Å (×2). The sheet bends by 0.2 Å across the cell.", "largest_moments_μB": ["W 0.35", "Mo 0.30", "Mo 0.27", "Mo -0.05"], "Bader_charges_e": ["W +0.80"], "one_electron_levels_in_the_gap_eV": {"HSE06": ["0.02: up, filled, 65% on Mo, 30% on Se, 5% on W", "0.32: up, filled, 46% on Mo, 33% on Se, 21% on W", "1.32: up, empty, 42% on Mo, 31% on W, 28% on Se", "1.52: up, empty, 56% on Mo, 29% on Se, 14% on W", "1.85: up, empty, 67% on Mo, 30% on Se", "0.03: down, filled, 65% on Mo, 30% on Se, 5% on W", "1.31: down, empty, 45% on Mo, 31% on Se, 25% on W", "1.51: down, empty, 50% on Mo, 27% on Se, 24% on W", "1.62: down, empty, 53% on Mo, 29% on Se, 17% on W", "1.87: down, empty, 70% on Mo, 27% on Se"], "r²SCAN+rVV10 with spin–orbit coupling": ["0.30: filled", "0.76: empty", "0.86: empty", "0.98: empty", "1.07: empty", "1.13: empty", "1.35 (×2): empty"]}, "charge_correction_eV": 0.75, "nearest_atoms": ["W 0.00 0.00 1.71", "Mo 0.00 0.99 -0.39", "Se -2.33 -0.11 2.19", "Se 2.33 -0.11 2.20", "Se 0.00 2.62 1.57", "Se 0.00 -2.65 1.90", "Mo 1.81 -1.80 0.23", "Mo -1.82 -1.81 0.23", "Se -1.80 -0.06 -1.64", "Se 1.80 -0.06 -1.64", "Mo 3.38 0.97 0.07", "Mo -3.38 0.97 0.07"]}, {"charge": 0, "method": "HSE06", "net_spin_μB": 0, "structure": "One W lies 1.58 Å from the sheet's middle plane, in a hollow, with 3 Mo at 2.30 and 2.94 (×2) Å and 4 Se at 2.39 (×2) and 2.65 (×2) Å. Of the host's atoms, these have drawn apart: Mo–Se from 2.51 to 3.67 Å (×2). The sheet bends by 0.2 Å across the cell.", "largest_moments_μB": ["Mo -0.36", "Mo 0.36"], "Bader_charges_e": ["W +0.78"], "one_electron_levels_in_the_gap_eV": {"HSE06": ["0.16: up, filled, 53% on Mo, 37% on Se, 10% on W", "0.52: up, filled, 47% on Mo, 32% on Se, 21% on W", "1.58: up, empty, 49% on Mo, 30% on Se, 21% on W", "1.81: up, empty, 54% on Mo, 30% on Se, 17% on W", "0.16: down, filled, 53% on Mo, 37% on Se, 10% on W", "0.52: down, filled, 47% on Mo, 32% on Se, 21% on W", "1.58: down, empty, 49% on Mo, 30% on Se, 21% on W", "1.81: down, empty, 54% on Mo, 30% on Se, 17% on W"], "r²SCAN+rVV10 with spin–orbit coupling": ["0.14 (×2): filled", "0.50 (×2): filled", "1.04 (×2): empty", "1.32 (×2): empty", "1.43 (×2): empty"]}, "nearest_atoms": ["W 0.00 0.00 1.62", "Mo 0.00 1.07 -0.42", "Se -2.32 -0.10 2.17", "Se 2.32 -0.10 2.17", "Se 0.00 -2.63 1.88", "Se 0.00 2.65 1.55", "Mo 1.87 -1.81 0.26", "Mo -1.87 -1.81 0.26", "Se -1.80 -0.05 -1.62", "Se 1.81 -0.05 -1.62", "Mo 3.40 0.98 0.07", "Mo -3.40 0.98 0.07"], "next_states_found": [{"higher_by_eV": {"HSE06": 0.04}, "net_spin_μB": 2, "structure": "One W lies 0.03 Å beyond the sheet's outer plane of atoms, in a hollow, with 3 Mo at 2.29 and 3.04 (×2) Å and 4 Se at 2.37 (×2), 2.65 and 2.70 Å. Of the host's atoms, these have drawn apart: Mo–Se from 2.51 to 3.64 Å (×2)."}]}, {"charge": -1, "method": "HSE06", "net_spin_μB": 1, "structure": "One W lies 1.42 Å from the sheet's middle plane, in a hollow, with 3 Mo at 2.27 and 2.88 (×2) Å and 4 Se at 2.40 (×2), 2.66 and 2.72 Å. Of the host's atoms, these have drawn apart: Mo–Se from 2.51 to 3.71 Å (×2). The sheet bends by 0.2 Å across the cell.", "largest_moments_μB": ["Mo 0.25", "Mo 0.24", "W 0.19", "Mo 0.15"], "Bader_charges_e": ["W +0.79"], "one_electron_levels_in_the_gap_eV": {"HSE06": ["0.31: up, filled, 43% on Se, 42% on Mo, 15% on W", "0.49: up, filled, 52% on Mo, 33% on Se, 14% on W", "0.80: up, filled, 49% on Mo, 32% on Se, 19% on W", "1.93: up, empty, 54% on Mo, 29% on Se, 17% on W", "0.45: down, filled, 43% on Se, 41% on Mo, 16% on W", "0.61: down, filled, 48% on Mo, 33% on Se, 20% on W", "1.63: down, empty, 50% on Mo, 33% on Se, 17% on W"], "r²SCAN+rVV10 with spin–orbit coupling": ["0.09: filled", "0.28: filled", "0.40: filled", "0.48: filled", "0.58: filled", "0.78: filled", "1.17: empty", "1.44: empty"]}, "charge_correction_eV": 0.72, "nearest_atoms": ["W 0.00 0.00 1.45", "Mo 0.00 1.21 -0.47", "Se 2.29 -0.08 2.15", "Se -2.29 -0.08 2.15", "Se 0.00 -2.63 1.87", "Se 0.00 2.71 1.53", "Mo -1.90 -1.82 0.28", "Mo 1.90 -1.82 0.28", "Se -1.79 -0.03 -1.59", "Se 1.79 -0.03 -1.60", "Se 0.00 -2.59 -1.31", "Mo -3.39 1.01 0.06", "Mo 3.39 1.01 0.06"], "next_states_found": [{"higher_by_eV": {"HSE06": 1.34}, "net_spin_μB": 5, "structure": "One W lies 1.45 Å beyond the sheet's outer plane of atoms, in line with a site of Mo along the normal, with 3 Se at 2.47 Å and 1 Mo at 3.00 Å."}]}], "lowest_neutral_shapes_of_the_search": [{"method": "r²SCAN+rVV10, roughly, in the small cell", "above_the_lowest_eV": 0.0, "net_spin_μB": 0, "structure": "One W lies 1.53 Å from the sheet's middle plane, in a hollow, with 3 Mo at 2.32, 2.88 and 2.91 Å and 4 Se at 2.39 (×2) and 2.64 (×2) Å. Of the host's atoms, these have drawn apart: Mo–Se from 2.53 to 3.69 Å and Mo–Se from 2.53 to 3.75 Å."}, {"method": "r²SCAN+rVV10, roughly, in the small cell", "above_the_lowest_eV": 0.79, "net_spin_μB": 6, "structure": "One W lies 1.55 Å beyond the sheet's outer plane of atoms, in line with a site of Mo along the normal, with 3 Se at 2.51 Å and 1 Mo at 3.15 Å."}, {"method": "r²SCAN+rVV10, roughly, in the small cell", "above_the_lowest_eV": 1.03, "net_spin_μB": 4, "structure": "One W lies 1.13 Å beyond the sheet's outer plane of atoms, in line with a site of Mo along the normal, with 3 Se at 2.33 and 2.44 (×2) Å and 1 Mo at 2.79 Å. Of the host's atoms, these have drawn apart: Mo–Se from 2.53 to 3.24 Å."}, {"method": "r²SCAN+rVV10, roughly, in the small cell", "above_the_lowest_eV": 1.09, "net_spin_μB": 6, "structure": "One W lies 1.80 Å beyond the sheet's outer plane of atoms, in a hollow, with 3 Se at 2.62 Å."}], "the_same_neutral_atoms_as_another_defect": {"lower_by_eV": {"HSE06": 2.06, "r²SCAN+rVV10": 1.96}, "method": "HSE06", "net_spin_μB": 0, "structure": "One Se lies 2.13 Å outwards and 0.34 Å sideways from a site of Se, with 1 W at 2.27 Å. From it, that site's other neighbours are 3 Mo at 3.98 and 4.46 (×2) Å. One W lies 0.14 Å outwards and 0.73 Å sideways from a site of Se, with 5 Se at 2.27, 2.60 (×2) and 3.37 (×2) Å and 4 Mo at 2.58 (×2), 3.01 and 3.49 Å."}, "run_times": ["r²SCAN+rVV10 single point in our DFT code (48 atoms): 16 s on 4 vCPUs (AMD EPYC).", "r²SCAN+rVV10 rough relaxations of the search, up to eight in turn, in our DFT code, 24 runs (49 atoms): 98 to 17,363 s each on 4 vCPUs (AMD EPYC, Intel Xeon).", "relaxations with a learned potential, and not DFT (49 atoms): 3 s on one shared H100.", "relaxations with the learned potential PET-MAD, and not DFT (49 atoms): 187 s on 16 vCPUs (AMD EPYC).", "r²SCAN+rVV10 single point in our DFT code, 6 runs (108 to 109 atoms): 37 to 160 s each on 16 vCPUs (AMD EPYC, Intel Xeon, Intel Xeon 6975P-C).", "r²SCAN+rVV10 relaxation in our DFT code, 15 runs (109 atoms): 60 to 543 s each on 16 vCPUs (AMD EPYC, Intel Xeon).", "HSE06 single point in our DFT code (108 atoms): 18 s on one H200.", "HSE06 relaxation in our DFT code, 2 runs (109 atoms): 21 to 47 s each on one H100.", "HSE06 relaxation in our DFT code, 14 runs (109 atoms): 302 to 3,022 s each on 16 vCPUs (AMD EPYC, AMD EPYC 9755, Intel Xeon).", "HSE06 relaxation in our DFT code (109 atoms): 15 s on one H200.", "r²SCAN+rVV10 search for a lower electronic state in our DFT code, 5 runs (109 atoms): 312 to 1,112 s each on 16 vCPUs (AMD EPYC, AMD EPYC 9R45, Intel Xeon).", "HSE06 search for a lower electronic state in our DFT code (109 atoms): 62 s on one H200.", "HSE06 search for a lower electronic state in our DFT code (109 atoms): 58 s on one H100.", "screened hybrid single point in our DFT code (108 atoms): 23 s on one H200.", "screened hybrid single point with a search for a lower electronic state in our DFT code, 4 runs (109 atoms): 63 to 158 s each on one H100.", "rev-vdW-DF2 single point in our DFT code (108 atoms): 30 s on 16 vCPUs (AMD EPYC).", "rev-vdW-DF2 relaxation with a search for a lower electronic state in our DFT code, 4 runs (109 atoms): 92 to 614 s each on 16 vCPUs (Intel Xeon).", "r²SCAN+rVV10 spin–orbit single point in our DFT code (108 atoms): 14 s on one H200.", "r²SCAN+rVV10 spin–orbit single point with a search for a lower electronic state in our DFT code, 4 runs (109 atoms): 20 to 46 s each on one H100.", "HSE06 search for a lower electronic state in our DFT code, 3 runs (109 atoms): 1,052 to 2,047 s each on 32 vCPUs (Intel Xeon)."]}